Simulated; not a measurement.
{"material": "Pnma TiSi(210) on Pnma Nb₂C(100)", "family": "joints between two conductors", "design": {"substrate": "Nb2C", "film": "TiSi", "fit": 1}, "method": "One abrupt interface between two stoichiometric slabs in vacuum, at 0 K, with the film strained to the substrate. Each crystal was relaxed beforehand in r²SCAN+rVV10 in VASP. The learned potential PET-MAD ranked its faces and endings, and with D3 chose the arrangement, and but for a ferromagnet set the film's thinning and inner displacements and each slab's far face, which DFT holds as they are. r²SCAN+rVV10 in our DFT code (PAW, 480 eV, dipole correction) relaxed up to 6 Å on each side of the interface, and the same atoms of each slab alone, for up to three pairs of endings. The values are those of the pair with the highest work of separation less what its two cuts cost in the potential.", "check_against_measurements": {"summary": "The works were compared with published values for 30 pairs. The 6 pairs of solid elements, whose values rest on estimated surface energies, were 0.27 J/m² off (root mean square), but the 24 of a metal on a carbide, nitride or boride, mostly measured as liquid drops and then raised by 28% (the median by which the solid metals' calculated surface energies exceed their liquids' measured surface tensions), were 1.3 J/m² too high on average, and their differences hardly beat predicting none (1.15 against 1.26 J/m²). The work functions of 41 faces, nearly all of elements, were 0.31 eV off, and 0.11 eV too low on average. Works between other compounds, and the distance, are unchecked. About a fifth of the library was added after this comparison: most of its magnets, ordered alloys and semimetals, every crystal of over 24 atoms, and those with Pr, Nd or a noble gas.", "properties": {"work of separation": {"bar": "missed, with an error in a change of 1.18 J/m², against a bar of 0.45 and 1.44 for predicting no change", "least_change_taken_as_resolved": "1.45 J/m²"}, "contact potential": {"bar": "missed, with an error in a change of 0.41 eV, against a bar of 0.30 and 0.82 for predicting no change", "least_change_taken_as_resolved": "0.45 eV"}}}, "known_limit": "Where a line on other endings gives only their values, their warnings weren't printed. Such an ending may have a field, charge in its bands, next to no gap or rearranged atoms, as about half of those in a test of junctions did.", "warnings": ["Nothing tests whether the two crystals would react, or whether this interface could be grown. Other faces, endings or oxygen contents can give very different values."], "caution": "Some of these results are doubtful; see the notes after them.", "substrate": {"formula": "Nb2C", "space_group": "Pnma", "lattice_lengths_A": [10.951, 3.088, 4.964], "face": "(100)", "cells_in_the_ending": 1, "outer_planes_before_relaxing": "Nb, C at 0.9 Å, Nb at 1.7 Å, Nb at 2.7 Å", "bare_work_function_eV": 3.5}, "film": {"formula": "TiSi", "space_group": "Pnma", "lattice_lengths_A": [6.5, 3.627, 4.988], "face": "(210)", "cells_in_the_ending": 1, "outer_planes_before_relaxing": "Ti₂Si₂, Ti₂Si₂ at 0.7 Å, Ti₂Si₂ at 2.5 Å", "bare_work_function_eV": 4.52}, "fit": "1 cell of TiSi(210) on 3 of Nb₂C(100), with [001] along [001], in 46.0 Å² and 94 atoms; the film is strained by −0.5% and −4.9% in the plane and +0.8% along its normal", "values": {"work_of_separation_J_per_m2": 3.59, "shortest_distance_across_A": 1.95, "contact_potential_eV": 1.02}, "standard_errors": {"work_of_separation_J_per_m2": 0.04, "contact_potential_eV": 0.06, "shortest_distance_across_A": 0.01}, "definitions": {"work_of_separation_J_per_m2": "The energy to part the interface into two relaxed slabs, with the film still strained.", "shortest_distance_across_A": "The shortest distance between an atom of the substrate and one of the film.", "contact_potential_eV": "The film's work function less the substrate's, on the bare faces that join.", "standard_errors": "Rough allowances for tied endings, a field in a slab or charge in r²SCAN's bands. They aren't statistical, and leave out the method's own error."}, "search": ["the learned potential PET-MAD, with D3's dispersion, relaxed 32 placings of 2 pairs of endings, and has a work of separation of 3.92 J/m² for this one", "Nb₂C ends, before relaxing and in one cell of its face, in Nb, C at 0.9 Å, Nb at 1.7 Å, Nb at 2.7 Å", "TiSi ends, before relaxing and in one cell of its face, in Ti₂Si₂, Ti₂Si₂ at 0.7 Å, Ti₂Si₂ at 2.5 Å"], "other_endings": ["in the same DFT with Nb₂C ending in another arrangement of the same planes, which ranks 0.22 J/m² behind: contact potential +1.13 eV and work of separation 3.51 J/m²", "another pair of endings ties with the first, in this ranking or in the potential's alone, so its values could have come first"], "bonding": "shortest distance across 1.95 Å (Si–C, the film's atom first); contacts within 1.17 times their covalent radii and 0.7 Å of both atoms' shortest: Si–C 2.2 per nm² at 1.95 Å, Ti–C 2.2 per nm² at 2.30 Å, Si–Nb 13.0 per nm² at 2.55–3.21 Å, Ti–Nb 8.7 per nm² at 2.69–2.83 Å", "structure": {"cell_A": [[0.0, 4.964, 0.0], [-9.264, 0.0, 0.0], [0.0, 0.0, 40.96]], "symbols": "Nb C Nb Nb C Nb Nb C Nb Nb C Nb Nb C Nb Nb C Nb Nb C Nb Nb C Nb Nb C Nb Nb C Nb Nb C Nb Nb C Nb Nb C Nb Nb C Nb Nb C Nb Nb C Nb Nb C Nb Nb C Nb Si Si Ti Ti Ti Ti Si Si Si Si Ti Ti Ti Ti Si Si Si Si Ti Ti Ti Ti Si Si Si Si Ti Ti Ti Ti Si Si Si Si Ti Ti Ti Ti Si Si", "substrate_atoms": 54, "positions_from_the_learned_potential_A": [[-3.86, 3.66, 6.78], [-5.4, 2.4, 7.35], [-3.86, 1.13, 8.22], [-5.4, 3.66, 9.32], [-3.86, 4.94, 10.14], [-5.4, 1.24, 10.97], [-3.86, 3.74, 11.99], [-5.4, 0.05, 12.85], [-3.86, 1.32, 13.71], [-5.4, 3.8, 14.74], [-3.86, 2.53, 15.6], [-5.4, 1.26, 16.46], [-3.84, 3.71, 17.48], [-5.4, 2.45, 18.31], [-3.86, 1.17, 19.17], [-5.39, 3.68, 20.18], [-3.9, 4.89, 21.11], [-5.39, 1.37, 21.74], [-0.77, 3.66, 6.78], [-2.31, 2.4, 7.35], [-0.77, 1.13, 8.22], [-2.31, 3.66, 9.32], [-0.77, 4.94, 10.14], [-2.32, 1.24, 10.97], [-0.77, 3.74, 11.99], [-2.32, 0.05, 12.85], [-0.77, 1.32, 13.71], [-2.32, 3.8, 14.74], [-0.77, 2.53, 15.6], [-2.32, 1.26, 16.46], [-0.78, 3.71, 17.48], [-2.32, 2.45, 18.35], [-0.76, 1.17, 19.13], [-2.33, 3.62, 20.31], [-0.75, 4.89, 21.03], [-2.31, 1.16, 21.78], [-6.94, 3.66, 6.78], [-8.49, 2.4, 7.35], [-6.94, 1.13, 8.22], [-8.49, 3.66, 9.32], [-6.95, 4.94, 10.14], [-8.49, 1.24, 10.97], [-6.95, 3.74, 11.99], [-8.49, 0.05, 12.85], [-6.95, 1.32, 13.71], [-8.49, 3.8, 14.74], [-6.95, 2.53, 15.6], [-8.49, 1.26, 16.46], [-6.95, 3.72, 17.46], [-8.5, 2.46, 18.32], [-6.96, 1.18, 19.11], [-8.49, 3.6, 20.25], [-6.92, 4.96, 20.98], [-8.48, 1.12, 21.83], [-4.66, 1.78, 34.18], [-0.03, 0.75, 34.18], [-2.43, 0.62, 33.67], [-7.06, 1.91, 33.67], [-5.13, 4.36, 33.26], [-0.49, 3.13, 33.26], [-2.96, 3.15, 33.42], [-7.59, 4.34, 33.41], [-2.11, 1.85, 31.53], [-6.74, 0.68, 31.54], [-9.19, 0.66, 31.45], [-4.56, 1.86, 31.45], [-2.64, 4.38, 30.93], [-7.27, 3.11, 30.93], [-0.45, 3.25, 30.75], [-5.08, 4.23, 30.75], [-8.85, 1.79, 29.13], [-4.21, 0.74, 29.13], [-6.66, 0.64, 28.98], [-2.02, 1.87, 28.98], [-0.1, 4.36, 28.49], [-4.73, 3.13, 28.49], [-7.18, 3.22, 28.36], [-2.56, 4.25, 28.34], [-6.28, 1.8, 26.74], [-1.68, 0.74, 26.75], [-4.11, 0.64, 26.48], [-8.74, 1.86, 26.58], [-6.83, 4.36, 26.09], [-2.23, 3.1, 26.02], [-4.67, 3.22, 25.78], [-0.02, 4.25, 25.97], [-3.84, 1.68, 24.02], [-8.34, 0.61, 24.31], [-1.57, 0.65, 24.32], [-6.33, 1.94, 24.25], [-4.35, 4.2, 23.27], [-8.98, 3.09, 23.77], [-2.09, 3.24, 23.33], [-6.83, 3.92, 22.63]], "relaxed_positions_A": [[-3.86, 3.66, 6.78], [-5.4, 2.4, 7.35], [-3.86, 1.13, 8.22], [-5.4, 3.66, 9.32], [-3.86, 4.94, 10.14], [-5.4, 1.24, 10.97], [-3.86, 3.74, 11.99], [-5.4, 0.05, 12.85], [-3.86, 1.32, 13.71], [-5.4, 3.8, 14.74], [-3.86, 2.53, 15.6], [-5.4, 1.26, 16.46], [-3.85, 3.69, 17.48], [-5.39, 2.42, 18.32], [-3.85, 1.14, 19.21], [-5.39, 3.67, 20.18], [-3.9, 4.87, 21.14], [-5.4, 1.33, 21.8], [-0.77, 3.66, 6.78], [-2.31, 2.4, 7.35], [-0.77, 1.13, 8.22], [-2.31, 3.66, 9.32], [-0.77, 4.94, 10.14], [-2.32, 1.24, 10.97], [-0.77, 3.74, 11.99], [-2.32, 0.05, 12.85], [-0.77, 1.32, 13.71], [-2.32, 3.8, 14.74], [-0.77, 2.53, 15.6], [-2.32, 1.26, 16.46], [-0.78, 3.7, 17.49], [-2.32, 2.44, 18.37], [-0.76, 1.14, 19.17], [-2.35, 3.6, 20.35], [-0.77, 4.88, 21.05], [-2.31, 1.13, 21.88], [-6.94, 3.66, 6.78], [-8.49, 2.4, 7.35], [-6.94, 1.13, 8.22], [-8.49, 3.66, 9.32], [-6.95, 4.94, 10.14], [-8.49, 1.24, 10.97], [-6.95, 3.74, 11.99], [-8.49, 0.05, 12.85], [-6.95, 1.32, 13.71], [-8.49, 3.8, 14.74], [-6.95, 2.53, 15.6], [-8.49, 1.26, 16.46], [-6.95, 3.7, 17.46], [-8.5, 2.44, 18.33], [-6.95, 1.15, 19.14], [-8.53, 3.59, 20.27], [-6.93, 4.93, 21.01], [-8.48, 1.1, 21.91], [-4.69, 1.76, 34.31], [-0.06, 0.73, 34.31], [-2.46, 0.6, 33.8], [-7.09, 1.89, 33.8], [-5.15, 4.34, 33.39], [-0.52, 3.11, 33.39], [-2.99, 3.13, 33.54], [-7.62, 4.32, 33.54], [-2.14, 1.83, 31.66], [-6.77, 0.66, 31.66], [-9.21, 0.65, 31.58], [-4.58, 1.84, 31.58], [-2.67, 4.36, 31.06], [-7.3, 3.09, 31.06], [-0.47, 3.23, 30.88], [-5.1, 4.22, 30.88], [-8.87, 1.77, 29.26], [-4.24, 0.72, 29.26], [-6.68, 0.62, 29.11], [-2.05, 1.85, 29.11], [-0.13, 4.34, 28.62], [-4.76, 3.11, 28.62], [-7.2, 3.2, 28.48], [-2.59, 4.23, 28.45], [-6.28, 1.79, 26.85], [-1.68, 0.72, 26.88], [-4.12, 0.64, 26.59], [-8.76, 1.86, 26.7], [-6.84, 4.36, 26.23], [-2.22, 3.09, 26.13], [-4.67, 3.23, 25.87], [-0.02, 4.25, 26.07], [-3.85, 1.63, 24.1], [-8.33, 0.62, 24.41], [-1.56, 0.66, 24.42], [-6.33, 1.96, 24.36], [-4.37, 4.12, 23.26], [-8.96, 3.12, 23.84], [-2.07, 3.26, 23.38], [-6.87, 3.62, 22.45]], "largest_force_eV_per_A": 0.047}, "notes_on_the_results": {"warnings": ["The interface has rearranged, moving an atom of Si in TiSi by 1.3 Å. The work includes that, and another search could end elsewhere."]}, "run_times": ["structure search with the learned potential PET-MAD and D3 (94 atoms): 163 s on 16 vCPUs (AMD EPYC).", "r²SCAN+rVV10 relaxation of a slab in our DFT code, 3 runs (40 to 94 atoms): 45 to 297 s each on 16 vCPUs (AMD EPYC).", "r²SCAN+rVV10 single point of a slab in our DFT code, 3 runs (40 to 94 atoms): 38 to 187 s each on 16 vCPUs (AMD EPYC).", "r²SCAN+rVV10 relaxation of a slab in our DFT code (54 atoms): 228 s on 16 vCPUs (Intel Xeon).", "r²SCAN+rVV10 single point of a slab in our DFT code, 2 runs (54 atoms): 152 to 157 s each on 16 vCPUs (AMD EPYC).", "r²SCAN+rVV10 relaxation of a slab in our DFT code (54 atoms): 110 s on 16 vCPUs (AMD EPYC)."]}